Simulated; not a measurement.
{"formula": "LaPt2In", "space_group": "R-3m", "property": "orbital make-up of the electronic states", "method": {"name": "r²SCAN, with Löwdin's projections of the states", "program": "our DFT code", "known_error": "In our tests on 61 crystals, our DFT code and VASP agreed within 0.05 eV on a centre and 1 point on a share nine times in ten, but another choice of orbitals often changes a share by 10 to 60% of itself, and typically moves a centre by 0.1 eV, or by 0.3 for an early metal's d and 0.7 for a metal's p."}, "notes": ["Our DFT code projects the states on free atoms' orbitals, made orthogonal by Löwdin's method, and our own script averages over energy, so counts and shares are approximate.", "A shell's centre is the mean energy of the middle 80% of its filled states, over all its element's atoms, and its marks are the means around their 10% and 90% points. Its count includes its share of the bonds, so a formally empty shell has one too.", "Energies are from the Fermi level, and states are counted down to −12 eV, or −17 for La 5d, In 5s and In 5p. A shell may have gaps between its marks, so its centre is a mean and needn't be a level. Weight in a distant band can pull a mark far out, and the centre too.", "Densities of states are of both spins, and are converged to about 5%, except beside narrow peaks and in dips. Those at the Fermi level are averaged over about 0.1 eV, so beside a steep edge they take in its tail.", "The rest of the states lies in shells that aren't named, such as most elements' outer s, or in no orbital, as between the atoms. Most metals' empty p shells aren't projected on, so their neighbours' counts and shares take in part of that weight.", "The d shell of La is wide enough to take in part of the neighbours' states, so its weight in the filled states and at the Fermi level can be too high.", "The f shell of La is empty in the free atom, so its count is mixed in from other states, and its weight in the filled states and at the Fermi level depends much on the projection.", "These states are calculated without spin–orbit coupling, which would split In 5p and Pt 5d."], "caution": "The crystal's structure or ground state is in some doubt; see the notes after the results.", "values": {"filled_shells": {"La 5d": {"electrons_per_atom": 2.0, "centre_eV": -2.91, "lower_mark_eV": -6.1, "upper_mark_eV": -0.5}, "La 4f": {"electrons_per_atom": 0.2, "centre_eV": -2.29, "lower_mark_eV": -4.4, "upper_mark_eV": -0.4}, "Pt 5d": {"electrons_per_atom": 9.0, "centre_eV": -3.2, "lower_mark_eV": -4.7, "upper_mark_eV": -2.0}, "In 5s": {"electrons_per_atom": 1.2, "centre_eV": -6.45, "lower_mark_eV": -8.1, "upper_mark_eV": -1.6}, "In 5p": {"electrons_per_atom": 2.0, "centre_eV": -3.44, "lower_mark_eV": -5.7, "upper_mark_eV": -0.6}}, "states_at_the_fermi_level_per_eV_per_atom": 0.49, "mean_states_per_eV_per_atom_in_ranges_from_the_fermi_level": {"−1.5 to 0 eV": 0.38, "−0.3 to 0 eV": 0.36, "0 to 0.3 eV": 0.52, "0 to 1.5 eV": 0.61}, "shares_at_the_fermi_level_percent": {"La 5d": 30, "In 5p": 29, "Pt 5d": 18, "La 4f": 4, "In 5s": 2, "the rest": 17}, "states_at_the_fermi_level_per_eV_per_atom_of_its_element": {"La 5d": 0.58, "La 4f": 0.083, "Pt 5d": 0.18, "In 5s": 0.044, "In 5p": 0.56}}, "structure": {"cell": {"a": 4.621, "c": 14.564}, "sites": [["La", "3a", 0, 0, 0], ["Pt", "6c", 0, 0, 0.2124], ["In", "3b", 0, 0, 0.5]], "relaxed_in": "r²SCAN", "starting_structure": "a calculated one from the Alexandria database"}, "ground_state": {"method": "r²SCAN", "program": "our DFT code", "energy_above_hull_meV_per_atom": 25, "magnetic_order": "none"}, "notes_on_the_results": {"notes": ["Within 1.5 eV of the Fermi level the density of states, per eV and atom and averaged over about 0.1 eV, is highest (0.80) at +0.85 eV. Within 1.5 eV of the Fermi level it is lowest (0.30) at −0.35 eV.", "The remaining notes are on the crystal's structure and ground state.", "Another structure of this formula, one built by analogy with a form of LiLaPt₂, in space group Pnma, lies 24 meV per atom below the crystal."]}, "run_times": {"this_property": ["Our DFT code, r²SCAN single point with density of states (4 atoms, 9×9×9 k-mesh, 17×17×17 k-mesh for the density of states): 67 s on 4 vCPUs (Intel Xeon)."]}}